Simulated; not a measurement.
{"formula": "Li2NbO3", "space_group": "P-1", "property": "plasma frequency and Fermi velocity", "method": {"name": "r²SCAN", "program": "The DFT code and BoltzTraP2 26.3.1", "known_error": "In our tests on 28 metals, its plasma frequencies missed the measured ones by 13% in the median and were mostly too high, most of all in the magnets Fe and FeSn, at 1.7 and 2.6 times the measured."}, "notes": ["BoltzTraP2 interpolated the bands from 7476 irreducible k-points. The sums over the Fermi surface are at 300 K, without spin–orbit coupling. The plasma frequency is Drude's, unscreened. All electrons are taken to have one mean free path λ, which isn't calculated. Correlations that make electrons heavier are left out."], "caution": "Some of these results are doubtful; see the notes after them.", "values": {"plasma_frequency_eV": 0.32, "rms_fermi_velocity_1e5_m_per_s": 1.48, "resistivity_times_mean_free_path_1e-16_ohm_m2": 786, "lowest_plasma_frequency_eV": 0.17, "highest_plasma_frequency_eV": 0.46, "resistivity_times_mean_free_path_along_best_axis_1e-16_ohm_m2": 381, "resistivity_times_mean_free_path_along_worst_axis_1e-16_ohm_m2": null}, "structure": {"cell": {"a": 5.02, "b": 5.18, "c": 5.256, "alpha": 103.09, "beta": 115.57, "gamma": 102.06}, "sites": [["Li", "2i", 0.1218, 0.2276, 0.4559], ["Li", "2i", 0.2383, 0.7186, 0.2706], ["Nb", "2i", 0.4336, 0.2274, 0.091], ["O", "1a", 0, 0, 0], ["O", "1h", 0.5, 0.5, 0.5], ["O", "2i", 0.2087, 0.4953, 0.8638], ["O", "2i", 0.3222, 0.9811, 0.66]], "relaxed_in": "r²SCAN", "starting_structure": "a calculated one from the Materials Project"}, "ground_state": {"method": "r²SCAN", "program": "dft", "energy_above_hull_meV_per_atom": 76, "magnetic_order": "none"}, "notes_on_the_results": {"notes": ["The plasma frequency is 0.46 eV at 17° from [011], 0.25 at 22° from [110] and 0.17 at 11° from [101], with a root mean square of 0.32. On their own k-mesh, these sums have 0.017 states per eV and atom at the Fermi level.", "The resistivity times λ is 381 × 10⁻¹⁶ Ω m² at 18° from [011], 1400 at 17° from [11−1] and 2200 at 3° from [101], with a harmonic mean of 786. A product of over 999 isn't given as a value, since it is only rough, and the k-mesh's noise can make it far too low.", "A plasma frequency under 0.2 eV may be mostly the k-mesh's noise.", "In this method it has few carriers, whose number rests on a slight overlap of the bands, so these figures are only rough.", "The remaining notes are on the crystal's structure and ground state.", "The crystal's relaxation began in space group C2/c with 12 atoms in the primitive cell, and didn't keep that symmetry.", "The ground state's bands, in r²SCAN, touch or overlap only slightly, and that functional can close a real gap."]}, "run_times": {"this_property": ["r²SCAN single point with band energies, 5 runs (12 atoms, 448 k-points): from 27 s (bands at 325 k-points) to 78 s (bands at 320 k-points) on 4 vCPUs (Intel Xeon), summing to 4.2 min.", "r²SCAN single point with band energies, 4 runs (12 atoms, 448 k-points): from 22 s (bands at 2,492 k-points) to 54 s (bands at 2,596 k-points) on 16 vCPUs (Intel Xeon), summing to 2.2 min.", "BoltzTraP2, band interpolation and Boltzmann transport, 3 runs (12 atoms, 2 bands): from 3 s (325 irreducible k-points) to 35 s (2,596 irreducible k-points) on 4 vCPUs (AMD EPYC), summing to 43 s.", "BoltzTraP2, band interpolation and Boltzmann transport (12 atoms, 2 bands, 7,476 irreducible k-points): 2.1 min on 32 vCPUs (AMD EPYC).", "Together these used 2.1 vCPU-hours."]}}